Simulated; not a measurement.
{"formula": "BiSbS3", "space_group": "C2/m", "property": "relaxed structure and formation energy", "method": {"name": "r²SCAN+rVV10", "program": "dft", "known_error": "On layered crystals in our tests, it missed measured formation enthalpies by 0.08 eV per atom and volumes by 1.9% on average. Its competing phases and elements may have used any of our builds. Put on one zero, their energies agreed within 0.13 meV per atom in nine of ten, but about one magnetic run in fifty ended in another state."}, "notes": ["A learned potential took the relaxation's first steps, and DFT finished it. No distortion of lower symmetry was looked for, except any that an order of spins or orbitals brings, so the crystal may be unstable against one.", "The values with spin–orbit coupling rest on a further run, with no atom moved. All the others leave it out. In our tests on four compounds of Pb, formation energies lay 0.12 eV per atom below measured enthalpies on average without the coupling, and 0.03 below with it.", "The hull is built from a list of measured and predicted phases of these elements, in the same method. Most of those were relaxed by a learned potential and then loosely by DFT, which in a few left the potential's cell as it was.", "Without spin–orbit coupling, which lowers free atoms of Tl, Pb, Bi and Po, the cohesive energy is too high.", "A label such as S1 counts that element's sites, in the structure's order.", "Without spin–orbit coupling, a narrow gap in r²SCAN+rVV10 of a compound of Sb, Te, Hg or Tl can be too wide as well as too narrow.", "With spin–orbit coupling a gap in r²SCAN+rVV10 is usually too narrow, so it needn't be nearer the real one than the gap without."], "caution": "Some of these results are doubtful; see the notes after them.", "structure": {"cell": {"a": 17.034, "b": 3.859, "c": 7.879, "beta": 99.75}, "sites": [["Bi", "4i", 0.2234, 0, 0.2393], ["Sb", "4i", 0.4461, 0, 0.3], ["S", "4i", 0.0275, 0, 0.2209], ["S", "4i", 0.1825, 0, 0.5975], ["S", "4i", 0.3396, 0, 0.0383]], "relaxed_in": "r²SCAN+rVV10", "before_relaxation": {"source": "a calculated one from the Alexandria database", "space_group": "C2/m", "cell": {"a": 17.454, "b": 3.902, "c": 8.013, "beta": 100.36}, "sites": [["Bi", "4i", 0.2252, 0, 0.2381], ["Sb", "4i", 0.4437, 0, 0.3001], ["S", "4i", 0.024, 0, 0.2247], ["S", "4i", 0.1833, 0, 0.5968], ["S", "4i", 0.3371, 0, 0.0394]]}}, "values": {"formation_energy_eV_per_atom": -0.297, "energy_above_hull_meV_per_atom": 89, "cohesive_energy_eV_per_atom": 3.21, "band_gap_eV": 0.91, "gap_is_direct": false, "least_direct_gap_eV": 1.2, "density_g_per_cm3": 5.56, "volume_Å3_per_atom": 25.52, "magnetic_order": "none", "formation_energy_with_spin_orbit_eV_per_atom": -0.231, "band_gap_with_spin_orbit_eV": 0.8, "least_direct_gap_with_spin_orbit_eV": 0.95, "dimensions_of_bonding": 2, "is_polar": false, "nearest_neighbours_Å": {"Sb–S": 2.5, "Bi–S": 2.69}, "neighbours": {"Bi": "7 S at 2.69 to 3.32 Å", "Sb": "5 S (1 at 2.50, 2 at 2.52 and 2 at 3.13 Å) [SbS₃ trigonal pyramid]", "S1": "2 Sb at 2.52 Å (100° apart) and 1 Bi at 3.32 Å", "S2": "3 Bi (2 at 2.69 and 1 at 3.02 Å, the nearest two 92° apart) and 2 Sb at 3.13 Å", "S3": "1 Sb at 2.50 Å and 3 Bi (1 at 2.74 and 2 at 2.98 Å)"}, "shortest_distances_of_other_pairs_Å": {"Sb–Sb": 3.37, "Bi–Sb": 3.74, "Bi–Bi": 3.86}, "lowest_mixture_of_other_formulas": [{"formula": "Bi2S3", "space_group": "Pnma", "share_of_atoms": 0.5, "formation_energy_eV_per_atom": -0.454, "structure_is_from": "the Materials Project"}, {"formula": "Sb2S3", "space_group": "Pnma", "share_of_atoms": 0.5, "formation_energy_eV_per_atom": -0.319, "structure_is_from": "the Materials Project"}], "energy_above_that_mixture_meV_per_atom": 89}, "notes_on_the_results": {"notes": ["In a separate calculation of its elastic constants at 0 K, a strain lowered the structure's energy, so it came out mechanically unstable. These values are for it undistorted.", "Through its 7 S, Bi shares a face with 1 Sb, edges with 6 Bi, and corners with 8 Sb. Through its 5 S, Sb shares a face with 1 Bi, edges with 2 Sb, and corners with 8 Bi.", "The strongest bonds, judged by their lengths, form layers, and the shortest contact between those is Bi–S at 3.32 Å.", "The formation energy is relative to rhombohedral Bi, rhombohedral Sb and orthorhombic S₈.", "Another structure of this formula, one from the Materials Project in space group Pnma, lies 87 meV per atom below the crystal. That structure has a formation energy of −0.384 eV per atom and 24.7 Å³ per atom, and is listed with 20 atoms in its primitive cell. On its own mesh of k-points, that structure's gap is 1.3 eV in r²SCAN+rVV10.", "No moments survive from a start with parallel spins.", "The band gap is indirect, from a point near k = (0, 0.04, 0.5) to a point near k = (0.99, 0.43, −0.49). The least direct gap lies at the zone-boundary point k = (0, 0, 0.5). Here k is in the reciprocal axes of the conventional cell."]}, "run_times": {"relaxation_and_ground_state": ["The learned potential PET-MAD, first guess at the structure, which DFT may not use (10 atoms): 11 s on 4 vCPUs (AMD EPYC).", "r²SCAN+rVV10 single point, 2 runs (10 atoms): 8 s (60 k-points) and 10 s (36 k-points, spin-polarised) on 4 vCPUs (AMD EPYC).", "r²SCAN+rVV10 relaxation, 2 runs (10 atoms): 12 s (36 k-points, 10 steps) and 12 s (160 k-points, 6 steps) on 16 vCPUs (AMD EPYC).", "r²SCAN+rVV10 single point with band energies, 3 runs (10 atoms, 96 k-points): from 8 s (bands at 35 k-points) to 12 s (bands at 169 k-points) on 16 vCPUs, summing to 30 s.", "r²SCAN+rVV10+SOC single point with band energies, 2 runs (10 atoms, 60 k-points): 10 s (bands at 13 k-points) and 20 s (with a search for the band edges over many further k-points) on 16 vCPUs.", "Together these used 24 vCPU-minutes."]}}